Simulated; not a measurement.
{"formula": "KAsO3", "space_group": "P-1", "property": "refractive index and optical absorption", "method": {"name": "r²SCAN by independent particles, moved to HSE06's gap, without excitons, local fields, phonons or spin–orbit coupling", "program": "dft", "known_error": "In our tests on 54 crystals with direct gaps over 1.2 eV, it missed the refractive index measured below the gap by 3% on average, while Abbe numbers were about a quarter too high, and absorption near the edge was often only half the measured."}, "notes": ["The remaining notes are on the crystal's structure and ground state.", "The gap in r²SCAN is typically 20 to 30% too narrow, by our tests."], "structure": {"cell": {"a": 7.573, "b": 7.58, "c": 10.319, "alpha": 85.38, "beta": 68.82, "gamma": 73.02}, "sites": [["K", "2i", 0.0897, 0.3977, 0.1609], ["K", "2i", 0.2451, 0.2617, 0.4985], ["K", "2i", 0.2703, 0.949, 0.837], ["As", "2i", 0.1687, 0.8604, 0.2059], ["As", "2i", 0.2698, 0.7631, 0.4765], ["As", "2i", 0.4751, 0.4794, 0.7983], ["O", "2i", 0.0013, 0.7493, 0.2433], ["O", "2i", 0.1143, 0.6407, 0.5442], ["O", "2i", 0.1445, 0.0416, 0.1091], ["O", "2i", 0.1922, 0.9268, 0.3588], ["O", "2i", 0.2409, 0.5401, 0.8941], ["O", "2i", 0.3327, 0.8797, 0.5708], ["O", "2i", 0.4099, 0.7139, 0.122], ["O", "2i", 0.403, 0.3653, 0.2376], ["O", "2i", 0.4987, 0.6267, 0.3581]], "relaxed_in": "r²SCAN", "starting_structure": "a measured one from the Crystallography Open Database"}, "values": {"refractive_index_at_long_wavelengths": 1.6, "electronic_permittivity": 2.55, "refractive_index_at_589_nm": 1.61, "refractive_index_at_589_nm_by_polarisation": {"at 38° from c": 1.6, "at 52° from c": 1.6, "at 38° from a": 1.64}, "birefringence_at_long_wavelengths": 0.036, "birefringence_at_589_nm": 0.037, "abbe_number": 48, "onset_of_direct_absorption_at_1_per_μm_eV": 5.75, "onset_above_band_gap_eV": 0.38, "onset_of_direct_absorption_at_10_per_μm_eV": 6.3, "direct_absorption_at_589_nm_per_μm": 0, "efficiency_of_an_ideal_solar_cell_0.5_μm_thick_by_direct_absorption_percent": 0.0}, "ground_state": {"method": "r²SCAN", "program": "dft", "energy_above_hull_meV_per_atom": 0, "magnetic_order": "none"}, "notes_on_the_results": {"notes": ["Every transition is moved up by 1.20 eV, which makes the least direct gap 5.37 eV, as in HSE06. That is also its band gap.", "The transition across r²SCAN's least direct gap, at Γ, is weak: its Kane energy 2|p|²/m is 0.02 eV, as a mean over polarisations. The first transition at that point whose mean Kane energy is 1 eV or more lies 0.54 eV higher.", "Direct absorption that is under 1 per μm, but can still matter in a thick piece, begins at the least direct gap of 5.37 eV.", "Some polarisation reaches 1 per μm at 5.67 eV, and at 5.86 eV all of them do, a spread of 0.19 eV. The first polarisation lies at 35° from b and the last at 47° from c, 80° apart.", "Up to 12 eV, the mean ε₂, smoothed, has peaks of 1.1 at 6.9 eV, 3.1 at 8.0 eV, 2.5 at 10.1 eV and 2.5 at 11.0 eV.", "The onsets share the error of HSE06's gap. In our tests on crystals other than halides to which it gave 4 to 6 eV, HSE06 missed 14 measured band gaps by 0.4 eV on average, nearly always too narrow, and 28 edges of absorption by as much, either way."]}, "run_times": {"this_property": ["HSE06 single point with band energies (30 atoms, 12 k-points, bands at 6 k-points): 47 s on 16 vCPUs (AMD EPYC).", "r²SCAN single point with independent-particle optics, 2 runs (30 atoms, 40 k-points): 35 s (1 k-point for the optics, 57 empty bands) and 9.1 min (105 empty bands) on 16 vCPUs (AMD EPYC).", "Together these used 2.8 vCPU-hours."]}}